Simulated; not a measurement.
{"formula": "In2TeO6", "space_group": "P4_2/mnm", "property": "orbital make-up of the electronic states", "method": {"name": "r²SCAN, with Löwdin's projections of the states", "program": "our DFT code", "known_error": "In our tests on 61 crystals, our DFT code and VASP agreed within 0.05 eV on a centre and 1 point on a share nine times in ten, but another choice of orbitals often changes a share by 10 to 60% of itself, and typically moves a centre by 0.1 eV, or by 0.3 for an early metal's d and 0.7 for a metal's p."}, "notes": ["Our DFT code projects the states on free atoms' orbitals, made orthogonal by Löwdin's method, and our own script averages over energy, so counts and shares are approximate.", "A shell's centre is the mean energy of the middle 80% of its filled states, over all its element's atoms, and its marks are the means around their 10% and 90% points. Its count includes its share of the bonds, so a formally empty shell has one too.", "What a shell has below the lowest energy that is counted, as in the 2s bands of N, O and F, is left out, so its count can be short.", "Energies are from the valence-band top, and states are counted down to −12 eV, or −17 for In 5s and Te 5s. A shell may have gaps between its marks, so its centre is a mean and needn't be a level. Weight in a distant band can pull a mark far out, and the centre too.", "The shares of the highest filled and the lowest empty state are means over any states that are degenerate with them. Those within 0.3 eV can differ, since a flatter band nearby can outweigh that state.", "The rest of the states lies in shells that aren't named, such as most elements' outer s, or in no orbital, as between the atoms.", "These states are calculated without spin–orbit coupling, which would split In 5p and Te 5p.", "The remaining notes are on the crystal's structure and ground state.", "The gap of an oxide of Zn, Cd, In or tetravalent Sn in r²SCAN is often half the real one."], "values": {"filled_shells": {"In 5s": {"electrons_per_atom": 0.5, "centre_eV": -5.28, "lower_mark_eV": -7.6, "upper_mark_eV": -3.1}, "In 5p": {"electrons_per_atom": 0.7, "centre_eV": -3.59, "lower_mark_eV": -6.3, "upper_mark_eV": -1.8}, "Te 5s": {"electrons_per_atom": 0.7, "centre_eV": -9.57, "lower_mark_eV": -11.6, "upper_mark_eV": -8.4}, "Te 5p": {"electrons_per_atom": 1.2, "centre_eV": -5.4, "lower_mark_eV": -6.4, "upper_mark_eV": -3.5}, "O 2p": {"electrons_per_atom": 5.0, "centre_eV": -2.45, "lower_mark_eV": -5.7, "upper_mark_eV": -0.7}}, "shares_within_0.3_eV_of_the_valence_band_top_percent": {"O 2p": 99, "the rest": 1}, "shares_within_0.3_eV_of_the_conduction_band_bottom_percent": {"In 5s": 38, "Te 5s": 20, "O 2p": 16, "In 5p": 1, "the rest": 26}, "shares_of_the_highest_filled_state_percent": {"O 2p": 100}, "shares_of_the_lowest_empty_state_percent": {"In 5s": 42, "Te 5s": 21, "O 2p": 10, "the rest": 27}}, "structure": {"cell": {"a": 4.806, "c": 9.63}, "sites": [["In", "4e", 0, 0, 0.3347], ["Te", "2a", 0, 0, 0], ["O", "4f", 0.2847, 0.2847, 0], ["O", "8j", 0.3136, 0.3136, 0.3483]], "relaxed_in": "r²SCAN", "starting_structure": "a calculated one from the Open Quantum Materials Database"}, "ground_state": {"method": "r²SCAN", "program": "our DFT code", "energy_above_hull_meV_per_atom": 24, "magnetic_order": "none"}, "notes_on_the_results": {"notes": ["The remaining notes are on the crystal's structure and ground state.", "The crystal lies 24 meV per atom above another structure of this formula, one from the Materials Project in space group P321."]}, "run_times": {"this_property": ["Our DFT code, r²SCAN single point with density of states (18 atoms, 75 k-points, 864-point k-mesh for the density of states): 14 s on 16 vCPUs (AMD EPYC)."]}}